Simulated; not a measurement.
{"formula": "Na4Sc3AlO8", "space_group": "R-3m", "property": "relaxed structure and formation energy", "method": {"name": "r²SCAN", "program": "dft", "known_error": "On oxides and halides in our tests, it missed measured formation enthalpies by 0.07 eV per atom and volumes by 1% on average. Its competing phases and elements may have used any of our builds. Put on one zero, their energies agreed within 0.13 meV per atom in nine of ten, but about one magnetic run in fifty ended in another state."}, "notes": ["A learned potential took the relaxation's first steps, and DFT finished it. No distortion of lower symmetry was looked for, except any that an order of spins or orbitals brings, so the crystal may be unstable against one.", "The hull is built from a list of measured and predicted phases of these elements, in the same method. Most of those were relaxed by a learned potential and then loosely by DFT, which in a few left the potential's cell as it was.", "In our tests the cohesive energies of 22 transition metals missed by 0.4 eV per atom on average, and a compound carries its elements' errors in proportion.", "A label such as Na1 counts that element's sites, in the structure's order.", "The formation energy is relative to bcc Na, hcp Sc (ferromagnetic in r²SCAN, unlike the real metal; the moments lower that metal by about 40 meV per Sc atom), fcc Al and O₂ molecules.", "Our list of phases has no other structure of this formula, so none was compared.", "The gap in r²SCAN is typically 20 to 30% too narrow, by our tests."], "caution": "Some of these results are doubtful; see the notes after them.", "structure": {"cell": {"a": 6.18, "c": 16.121}, "sites": [["Na", "3a", 0, 0, 0], ["Na", "9e", 0.5, 0, 0], ["Sc", "9d", 0.5, 0, 0.5], ["Al", "3b", 0, 0, 0.5], ["O", "6c", 0, 0, 0.2351], ["O", "18h", 0.1577, 0.8423, 0.5664]], "relaxed_in": "r²SCAN", "before_relaxation": {"source": "a calculated one from the Alexandria database", "space_group": "R-3m", "cell": {"a": 6.239, "c": 16.374}, "sites": [["Na", "3a", 0, 0, 0], ["Na", "9e", 0.5, 0, 0], ["Sc", "9d", 0.5, 0, 0.5], ["Al", "3b", 0, 0, 0.5], ["O", "6c", 0, 0, 0.2345], ["O", "18h", 0.1579, 0.8421, 0.566]]}}, "values": {"formation_energy_eV_per_atom": -2.989, "energy_above_hull_meV_per_atom": 50, "cohesive_energy_eV_per_atom": 5.66, "band_gap_eV": 4.46, "density_g_per_cm3": 3.57, "volume_Å3_per_atom": 11.11, "magnetic_order": "none", "dimensions_of_bonding": 3, "is_polar": false, "nearest_neighbours_Å": {"Al–O": 2.0, "Sc–O": 2.1, "Na–O": 2.37}, "neighbours": {"Na1": "6 O at 2.48 Å [NaO₆ octahedron, angles 82 to 98°]", "Na2": "6 O (4 at 2.37 and 2 at 2.39 Å) [NaO₆ octahedron, angles 76 to 104°]", "Sc": "6 O (2 at 2.10 and 4 at 2.12 Å) [ScO₆ octahedron, angles 80 to 100°]", "Al": "6 O at 2.00 Å [AlO₆ octahedron, angles 86 to 94°]", "O1": "3 Sc at 2.10 Å and 3 Na at 2.39 Å", "O2": "1 Al at 2.00 Å, 2 Sc at 2.12 Å and 3 Na (2 at 2.37 and 1 at 2.48 Å)"}, "shortest_distances_of_other_pairs_Å": {"Na–Na": 3.09, "Sc–Sc": 3.09, "Sc–Al": 3.09, "Na–Sc": 3.23, "Na–Al": 3.23}, "lowest_mixture_of_other_formulas": [{"formula": "NaScO2", "space_group": "R-3m", "share_of_atoms": 0.75, "formation_energy_eV_per_atom": -3.114, "structure_is_from": "the Materials Project"}, {"formula": "NaAlO2", "space_group": "Pna2_1", "share_of_atoms": 0.25, "formation_energy_eV_per_atom": -2.814, "structure_is_from": "the Materials Project"}], "energy_above_that_mixture_meV_per_atom": 50}, "notes_on_the_results": {"notes": ["Through its 6 O, Na1 shares edges with 6 Na and 6 Sc, and corners with 6 Al. Through its 6 O, Na2 shares edges with 6 Na, 4 Sc and 2 Al, and corners with 6 Sc. Through its 6 O, Sc shares edges with 6 Na, 4 Sc and 2 Al, and corners with 6 Na. Through its 6 O, Al shares edges with 6 Na and 6 Sc, and corners with 6 Na.", "No moments survive from a start with parallel spins.", "Whether the band gap is direct is left open, since the calculated cell is nearly 4 copies of a smaller one, whose bands it folds together."]}, "run_times": {"relaxation_and_ground_state": ["The learned potential PET-MAD, first guess at the structure, which DFT may not use (16 atoms): 13 s on 4 vCPUs (Intel Xeon).", "r²SCAN single point, 2 runs (16 atoms): 10 s (6×6×6 k-mesh) and 16 s (4×4×4 k-mesh, spin-polarised) on 4 vCPUs (Intel Xeon).", "r²SCAN relaxation (16 atoms, 4×4×4 k-mesh, 5 steps): 14 s on 4 vCPUs (Intel Xeon).", "r²SCAN single point with band energies, 2 runs (16 atoms, 4×4×4 k-mesh): 10 s (bands at 3 k-points) and 13 s (bands at 60 k-points) on 4 vCPUs (Intel Xeon).", "Together these used 5.1 vCPU-minutes."]}}